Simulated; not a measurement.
{"formula": "Pt5Ga3", "space_group": "Cmmm", "property": "electric field gradients and quadrupole couplings", "method": {"name": "r²SCAN", "program": "our DFT code", "known_error": "These runs use's own PAW data, which differ from the ground state's."}, "notes": ["The gradients are for atoms at rest. Vzz is the tensor's principal value of largest size. A coupling is the size of eQVzz/h, for the isotope's tabulated quadrupole moment Q (Stone, IAEA, INDC(NDS)-0833, 2021). A site's number counts its element's sites in the structure's order.", "Spin–orbit coupling is left out, which can move the gradients at and beside Pt. In our tests it moved some heavy elements' by next to nothing, and Bi's in Bi₂Se₃ by over half."], "caution": "Some of these results are doubtful; see the notes after them.", "values": {"sites": {"Pt1": {"Vzz_1e21_V_per_m2": 16.7, "asymmetry": 0.17, "Vzz_axis": "along c"}, "Pt2": {"Vzz_1e21_V_per_m2": -17.8, "asymmetry": 0.54, "Vzz_axis": "at 72° to its shortest bond (to Ga)"}, "Pt3": {"Vzz_1e21_V_per_m2": -8.33, "asymmetry": 0.44, "Vzz_axis": "along c"}, "Ga1": {"Vzz_1e21_V_per_m2": 10.4, "asymmetry": 0.08, "isotope": "69Ga", "quadrupole_coupling_size_MHz": 43.0, "highest_NQR_line_MHz": 21.5}, "Ga2": {"Vzz_1e21_V_per_m2": 1.96, "asymmetry": 0.96, "isotope": "69Ga", "quadrupole_coupling_size_MHz": 8.11, "highest_NQR_line_MHz": 4.64}}}, "structure": {"cell": {"a": 7.491, "b": 8.029, "c": 3.956}, "sites": [["Pt", "2a", 0, 0, 0], ["Pt", "4e", 0.25, 0.25, 0], ["Pt", "4h", 0.2932, 0, 0.5], ["Ga", "2b", 0.5, 0, 0], ["Ga", "4j", 0, 0.2137, 0.5]], "relaxed_in": "r²SCAN", "starting_structure": "a measured one from the Crystallography Open Database"}, "ground_state": {"method": "r²SCAN", "program": "our DFT code", "energy_above_hull_meV_per_atom": 23, "magnetic_order": "none"}, "notes_on_the_results": {"notes": ["By Löwdin's projections in our DFT code, Pt1's d orbitals hold 9.06 electrons, and dxy + dx²−y² − (dxz + dyz)/2 − dz² is −0.02, with z along the axis of Vzz; Pt2's d orbitals hold 9.03 electrons, and dxy + dx²−y² − (dxz + dyz)/2 − dz² is +0.01, with z along the axis of Vzz; Pt3's d orbitals hold 9.02 electrons, and dxy + dx²−y² − (dxz + dyz)/2 − dz² is +0.04, with z along the axis of Vzz. These counts move charge from anions to cations, so they compare only between sites with like neighbours, and to about 0.03 electron. A positive imbalance makes Vzz more positive, but uneven p orbitals, which aren't counted, often outweigh it.", "The gradient at Pt1, Pt2 and Pt3 is what is left of large parts that cancel.", "At Ga1 and Ga2, a coarser mesh of k-points may change the gradient by up to a quarter, or by 0.04 × 10²¹ V/m² where it is small.", "We haven't compared a gradient at Pt1, Pt2 and Pt3 with measurement, so the known error doesn't cover it.", "Where the asymmetry is near 1, Vzz's sign and axis say little.", "The remaining notes are on the crystal's structure and ground state.", "An estimate puts this formula's other structure higher. It rests on a stored DFT result in VASP's r²SCAN, shifted by a fit to the scale of our DFT code's r²SCAN. Only the shift depends on a structure that a learned potential relaxed."]}, "run_times": {"this_property": ["Our DFT code, r²SCAN single point with electric field gradients (8 atoms, 3,388 k-points): 2.0 min on 4 vCPUs (Intel Xeon).", "Our DFT code, r²SCAN single point with electric field gradients on a coarser k-mesh as a check (8 atoms, 1,584 k-points): 40 s on 4 vCPUs (Intel Xeon).", "Our DFT code, r²SCAN single point (8 atoms, 792 k-points): 32 s on 4 vCPUs (AMD EPYC).", "Together these used 13 vCPU-minutes."]}}